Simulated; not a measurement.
{"formula": "Bi2Te3", "space_group": "C2/m", "property": "phonon spectrum", "method": {"name": "harmonic phonons by finite displacements in r²SCAN+rVV10", "program": "Our DFT code for the forces and phonopy 4.13 for the interpolation, with our own scripts for the force constants and sums", "known_error": "In our tests of r²SCAN, 11 of 136 crystals with a measured structure had an imaginary mode, and in 7 crystals whose lowest mode was at 20i to 73i cm⁻¹, VASP's lay within 9 cm⁻¹ of it."}, "notes": ["The force constants are from frozen waves at 6 distinct wavevectors, on a superlattice that is at least 8 Å across.", "The LO–TO splitting is from Born charges and ε∞ found by perturbation theory in our DFT code with r²SCAN.", "The zone's boundary is listed only where a wave doubles the cell.", "The dispersion's lines are in the reciprocal axes of the conventional cell, and run from Γ up to the wave that doubles the primitive cell. A point with * is interpolated, which is least sure for the lowest branches, and can make a real mode imaginary. At ζ = 0 the longitudinal modes have their shift for that direction. On a superlattice under 10 Å across, a low mode with * can be off by half or more, as one was in our test of HfVGe.", "A negative frequency is an imaginary one.", "Wavevectors q are in the reciprocal axes of the conventional cell.", "The vibrations are calculated without spin–orbit coupling, which can shift them with such heavy atoms.", "The remaining notes are on the crystal's structure and ground state.", "Without spin–orbit coupling, the gap in r²SCAN+rVV10 of a compound of Pb, Bi or Po can be far wider than the real one, as it is in PbTe and Bi₂Te₃.", "With spin–orbit coupling a gap in r²SCAN+rVV10 is usually too narrow, so it needn't be nearer the real one than the gap without."], "caution": "Some of these results are doubtful; see the notes after them.", "structure": {"cell": {"a": 15.743, "b": 4.322, "c": 10.221, "beta": 94.42}, "sites": [["Bi", "4i", 0.0225, 0, 0.2891], ["Bi", "4i", 0.2319, 0, 0.6937], ["Te", "4i", 0.1737, 0, 0.1364], ["Te", "4i", 0.3641, 0, 0.5049], ["Te", "4i", 0.4288, 0, 0.1387]], "relaxed_in": "r²SCAN+rVV10", "starting_structure": "a calculated one from the Materials Cloud three-dimensional crystals database, as copied in the data set Massive Atomic Diversity"}, "values": {"has_imaginary_modes": true, "most_imaginary_frequency_cm-1": -15, "most_imaginary_at": "q = (1, 0, 1/2)", "highest_frequency_cm-1": 146, "optical_frequencies_at_gamma_cm-1": [26, 28, 32, 33, 37, 38, 46, 52, 61, 68, 68, 75, 82, 88, 90, 98, 101, 108, 110, 118, 121, 126, 126, 135, 138, 143, 145], "frequencies_at_zone_boundary_cm-1": {"q = (1, 0, 1/2)": [-15, 15, 28, 29, 29, 31, 41, 42, 43, 51, 53, 60, 64, 70, 75, 81, 87, 95, 98, 100, 107, 111, 114, 121, 133, 133, 136, 137, 142, 143], "q = (1, 0, 0)": [-7, 26, 26, 31, 33, 33, 38, 39, 43, 53, 54, 56, 66, 75, 78, 82, 88, 95, 102, 102, 109, 109, 117, 121, 132, 133, 137, 138, 141, 142], "q = (0, 0, 1/2)": [13, 17, 23, 25, 28, 30, 31, 35, 40, 53, 55, 58, 63, 75, 77, 84, 88, 96, 97, 100, 108, 109, 122, 125, 125, 128, 135, 138, 144, 146], "q = (1/2, 1/2, 0)": [32, 34, 36, 37, 42, 46, 49, 49, 51, 53, 57, 64, 66, 74, 82, 88, 90, 91, 104, 106, 108, 108, 116, 118, 119, 126, 130, 132, 135, 136], "q = (1/2, 1/2, 1/2)": [33, 35, 35, 37, 43, 45, 47, 50, 52, 53, 59, 62, 67, 74, 80, 89, 90, 91, 104, 105, 109, 109, 116, 116, 120, 124, 130, 132, 135, 136]}, "dispersion_cm-1": {"(ζ, 0, 0)": {"ζ = 0": [0, 0, 0, 26, 28, 32, 33, 37, 39, 52, 55, 61, 68, 70, 75, 83, 88, 98, 101, 101, 108, 110, 120, 121, 126, 135, 136, 138, 144, 145], "ζ = 1/2*": [7, 16, 23, 23, 29, 32, 37, 39, 39, 51, 57, 58, 68, 72, 75, 82, 88, 96, 102, 102, 108, 110, 118, 121, 129, 134, 137, 138, 142, 144], "ζ = 1": [-7, 26, 26, 31, 33, 33, 38, 39, 43, 53, 54, 56, 66, 75, 78, 82, 88, 95, 102, 102, 109, 109, 117, 121, 132, 133, 137, 138, 141, 142]}, "(0, ζ, 0)": {"ζ = 0": [0, 0, 0, 26, 28, 33, 36, 37, 37, 46, 52, 61, 68, 75, 83, 88, 90, 95, 101, 107, 108, 118, 121, 126, 126, 128, 135, 138, 143, 145], "ζ = 1/2*": [32, 34, 36, 37, 43, 44, 48, 49, 53, 55, 57, 64, 65, 75, 82, 87, 91, 91, 104, 106, 107, 110, 115, 117, 119, 126, 130, 132, 136, 136], "ζ = 1": [-7, 26, 26, 31, 33, 33, 38, 39, 43, 53, 54, 56, 66, 75, 78, 82, 88, 95, 102, 102, 109, 109, 117, 121, 132, 133, 137, 138, 141, 142]}, "(0, 0, ζ)": {"ζ = 0": [0, 0, 0, 26, 28, 32, 33, 37, 38, 47, 52, 61, 68, 68, 75, 83, 88, 96, 98, 101, 108, 110, 121, 123, 126, 128, 135, 138, 144, 145], "ζ = 1/4*": [10, 12, 15, 26, 27, 32, 32, 37, 39, 50, 53, 60, 66, 72, 75, 83, 88, 96, 97, 101, 108, 110, 122, 124, 126, 128, 135, 138, 144, 146], "ζ = 1/2": [13, 17, 23, 25, 28, 30, 31, 35, 40, 53, 55, 58, 63, 75, 77, 84, 88, 96, 97, 100, 108, 109, 122, 125, 125, 128, 135, 138, 144, 146]}}, "density_of_states": {"bin_width_cm-1": 10, "percent_of_modes": [0, 1, 5, 12, 10, 10, 5, 4, 7, 6, 10, 8, 6, 13, 2], "percent_imaginary": 0.1}, "mean_frequency_cm-1": null, "zero_point_energy_meV_per_atom": null, "vibrational_entropy_J_per_K_mol_atoms": null, "isochoric_heat_capacity_J_per_K_mol_atoms": null}, "measured": ["Measured on Bi2Te3 (rhombohedral, R-3m): highest zone-centre phonon 133 cm⁻¹ (300 K, Raman).", "Measured on Bi2Te3 (rhombohedral tetradymite-type, R-3m): highest zone-centre phonon 138.7 cm⁻¹ (single crystal, 15 K, polarized Raman)."], "ground_state": {"method": "r²SCAN+rVV10", "program": "our DFT code", "energy_above_hull_meV_per_atom": 66, "magnetic_order": "none"}, "notes_on_the_results": {"notes": ["There are imaginary modes at 2 of the 6 wavevectors that were calculated. The lowest calculated mode is 15i cm⁻¹ at q = (1, 0, 1/2). It has 59% of its kinetic energy on Bi and 41% on Te, and moves the atoms mostly along b. Bi moves furthest. So the crystal would probably distort at 0 K, unless zero-point motion prevents it. Heat can make such a structure stable, which harmonic phonons can't show.", "The optical frequencies at Γ are without the shift of the longitudinal modes, which takes none above the highest.", "The sums over the modes don't count as values, since they need every mode to be real. With every imaginary mode, which is 0.1% of all, taken as a real one of the same size, the sums over the zone give a mean frequency of 82 cm⁻¹, a zero-point energy of 15.2 meV per atom, and at 298 K an entropy of 51.7 and a heat capacity of 24.6 J/(K·mol of atoms).", "The remaining notes are on the crystal's structure and ground state.", "The crystal lies 66 meV per atom above another structure of this formula, a measured one (COD 9012064) in space group R-3m."]}, "run_times": {"this_property": ["Our DFT code, r²SCAN+rVV10 single point, 83 runs: from 16 s (10 atoms, 192 k-points) to 2.4 min (20 atoms, 96 k-points) on 16 vCPUs, summing to 77 min.", "Our DFT code, r²SCAN DFPT permittivity and Born charges with their ground state (10 atoms, 120 k-points, further k-points of its own for the field's response): 3.1 min on 16 vCPUs (AMD EPYC).", "phonopy, phonon spectrum and thermal properties from given force constants (10 atoms): 3 s on 4 vCPUs (AMD EPYC).", "phonopy, phonon density of states from given force constants (10 atoms): 3 s on 4 vCPUs (AMD EPYC).", "phonopy, phonon dispersion from given force constants (10 atoms): 2 s on 4 vCPUs (AMD EPYC).", "Together these used 21 vCPU-hours."]}}